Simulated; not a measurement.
{"formula": "Na3Rh2VSe6", "space_group": "C2/m", "property": "band gap", "method": {"name": "HSE06, without phonons or spin–orbit coupling", "program": "dft", "known_error": "In our tests on 44 magnetic insulators of 3d metals, HSE06 missed the measured gap, mostly an edge of absorption, by 0.7 eV on average, and was usually too wide."}, "notes": ["The least direct gap is taken within one spin.", "HSE06's band edges were sought on its k-mesh, at points where the ground state's bands lie at or near their edges, and where its own levels pointed to a narrower gap. So a place that symmetry doesn't fix is usually taken from those bands, and is only rough.", "HSE06 can open a false gap in a magnetic chalcogenide, pnictide or intermetallic compound of V, Cr, Fe, Co or Ni that is really a metal, or make a real gap far too wide: in one of our tests three times the measured one.", "Coordinates of k are in the reciprocal axes of the conventional cell.", "The remaining notes are on the crystal's structure and ground state.", "r²SCAN can choose the wrong magnetic order, or give one to a crystal that really has none."], "caution": "The crystal's structure or ground state is in some doubt; see the notes after the results.", "values": {"band_gap_eV": 1.55, "gap_type": "indirect", "valence_top_at": "Γ", "conduction_bottom_at": "near k = (0.18, 1, −0.4)", "least_direct_gap_eV": 1.63, "least_direct_gap_at": "Γ"}, "structure": {"cell": {"a": 6.538, "b": 11.318, "c": 7.024, "beta": 108.05}, "sites": [["Na", "2a", 0, 0, 0], ["Na", "4g", 0, 0.3334, 0], ["Rh", "4h", 0, 0.1667, 0.5], ["V", "2d", 0, 0.5, 0.5], ["Se", "4i", 0.2251, 0, 0.6981], ["Se", "8j", 0.2363, 0.3295, 0.6976]], "relaxed_in": "r²SCAN", "starting_structure": "a calculated one from the Alexandria database"}, "ground_state": {"method": "r²SCAN", "program": "dft", "energy_above_hull_meV_per_atom": 28, "band_gap_eV": 0.34, "magnetic_order": "ferromagnetic", "kind_of_order_is_decided_in_this_method": false}, "notes_on_the_results": {"notes": ["Both edges belong to the majority spin.", "The remaining notes are on the crystal's structure and ground state.", "The magnetic order is undecided, since the lowest states are too close to rank with confidence.", "The gap depends on the order: in r²SCAN and on the same k-points, another state, with opposed spins and no net moment, has a gap that is 0.10 eV wider."]}, "run_times": {"this_property": ["HSE06 single point with band energies (12 atoms, 30 k-points, bands at 8 k-points, spin-polarised): 2.6 min on 16 vCPUs (Intel Xeon)."]}}